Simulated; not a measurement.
{"formula": "Rb2Cr2O7", "space_group": "P-1", "property": "electric field gradients and quadrupole couplings", "method": {"name": "r²SCAN", "program": "dft", "known_error": "In our tests on 74 crystals, 83 quadrupole couplings of various elements lay typically 10% from the measured ones, and within 25% four times in five, though small ones can be far off."}, "notes": ["The gradients are for atoms at rest. Vzz is the tensor's principal value of largest size. A coupling is the size of eQVzz/h, for the isotope's tabulated quadrupole moment Q (Stone, IAEA, INDC(NDS)-0833, 2021). A site's number counts its element's sites in the structure's order.", "The remaining notes are on the crystal's structure and ground state.", "In a chromate or an alkali metal's vanadate, the gap in r²SCAN can be too wide, as four were by 15 to 23% in our tests."], "caution": "Some of these results are doubtful; see the notes after them.", "values": {"sites": {"Rb1": {"Vzz_1e21_V_per_m2": 3.47, "asymmetry": 0.56, "Vzz_axis": "at 70° to its shortest bond (to O)", "isotope": "87Rb", "quadrupole_coupling_size_MHz": 11.2, "highest_NQR_line_MHz": 5.89}, "Rb2": {"Vzz_1e21_V_per_m2": 2.43, "asymmetry": 0.92, "Vzz_axis": "at 72° to its shortest bond (to O)", "isotope": "87Rb", "quadrupole_coupling_size_MHz": 7.86, "highest_NQR_line_MHz": 4.45}, "Rb3": {"Vzz_1e21_V_per_m2": -2.98, "asymmetry": 0.81, "Vzz_axis": "at 35° to its shortest bond (to O)", "isotope": "87Rb", "quadrupole_coupling_size_MHz": 9.61, "highest_NQR_line_MHz": 5.31}, "Rb4": {"Vzz_1e21_V_per_m2": -2.4, "asymmetry": 0.69, "Vzz_axis": "at 39° to its shortest bond (to O)", "isotope": "87Rb", "quadrupole_coupling_size_MHz": 7.74, "highest_NQR_line_MHz": 4.17}, "Cr1": {"Vzz_1e21_V_per_m2": 2.78, "asymmetry": 0.39, "isotope": "53Cr", "quadrupole_coupling_size_MHz": 10.1, "highest_NQR_line_MHz": 5.16}, "Cr2": {"Vzz_1e21_V_per_m2": 2.97, "asymmetry": 0.35, "isotope": "53Cr", "quadrupole_coupling_size_MHz": 10.8, "highest_NQR_line_MHz": 5.5}, "Cr3": {"Vzz_1e21_V_per_m2": 3.59, "asymmetry": 0.25, "isotope": "53Cr", "quadrupole_coupling_size_MHz": 13.0, "highest_NQR_line_MHz": 6.58}, "Cr4": {"Vzz_1e21_V_per_m2": 3.92, "asymmetry": 0.4, "isotope": "53Cr", "quadrupole_coupling_size_MHz": 14.2, "highest_NQR_line_MHz": 7.29}, "O1": {"Vzz_1e21_V_per_m2": -4.14, "asymmetry": 0.77, "isotope": "17O", "quadrupole_coupling_size_MHz": 2.56, "highest_NQR_line_MHz": 0.704}, "O2": {"Vzz_1e21_V_per_m2": -4.7, "asymmetry": 0.63, "isotope": "17O", "quadrupole_coupling_size_MHz": 2.91, "highest_NQR_line_MHz": 0.818}, "O3": {"Vzz_1e21_V_per_m2": 5.65, "asymmetry": 0.66, "isotope": "17O", "quadrupole_coupling_size_MHz": 3.49, "highest_NQR_line_MHz": 0.979}, "O4": {"Vzz_1e21_V_per_m2": -4.36, "asymmetry": 0.78, "isotope": "17O", "quadrupole_coupling_size_MHz": 2.7, "highest_NQR_line_MHz": 0.741}, "O5": {"Vzz_1e21_V_per_m2": -4.49, "asymmetry": 0.75, "isotope": "17O", "quadrupole_coupling_size_MHz": 2.78, "highest_NQR_line_MHz": 0.766}, "O6": {"Vzz_1e21_V_per_m2": -4.51, "asymmetry": 0.59, "isotope": "17O", "quadrupole_coupling_size_MHz": 2.79, "highest_NQR_line_MHz": 0.79}, "O7": {"Vzz_1e21_V_per_m2": -4.27, "asymmetry": 0.65, "isotope": "17O", "quadrupole_coupling_size_MHz": 2.64, "highest_NQR_line_MHz": 0.741}, "O8": {"Vzz_1e21_V_per_m2": 6.28, "asymmetry": 0.37, "isotope": "17O", "quadrupole_coupling_size_MHz": 3.89, "highest_NQR_line_MHz": 1.14}, "O9": {"Vzz_1e21_V_per_m2": -4.44, "asymmetry": 0.65, "isotope": "17O", "quadrupole_coupling_size_MHz": 2.75, "highest_NQR_line_MHz": 0.77}, "O10": {"Vzz_1e21_V_per_m2": -4.43, "asymmetry": 0.66, "isotope": "17O", "quadrupole_coupling_size_MHz": 2.74, "highest_NQR_line_MHz": 0.766}, "O11": {"Vzz_1e21_V_per_m2": -5.02, "asymmetry": 0.61, "isotope": "17O", "quadrupole_coupling_size_MHz": 3.11, "highest_NQR_line_MHz": 0.877}, "O12": {"Vzz_1e21_V_per_m2": -4.65, "asymmetry": 0.6, "isotope": "17O", "quadrupole_coupling_size_MHz": 2.88, "highest_NQR_line_MHz": 0.814}, "O13": {"Vzz_1e21_V_per_m2": -4.69, "asymmetry": 0.67, "isotope": "17O", "quadrupole_coupling_size_MHz": 2.9, "highest_NQR_line_MHz": 0.81}, "O14": {"Vzz_1e21_V_per_m2": -4.9, "asymmetry": 0.75, "isotope": "17O", "quadrupole_coupling_size_MHz": 3.03, "highest_NQR_line_MHz": 0.835}}}, "structure": {"cell": {"a": 7.634, "b": 7.711, "c": 13.563, "alpha": 82.1, "beta": 87.63, "gamma": 87.13}, "sites": [["Rb", "2i", 0.0595, 0.197, 0.344], ["Rb", "2i", 0.2877, 0.6192, 0.1567], ["Rb", "2i", 0.2733, 0.2889, 0.6368], ["Rb", "2i", 0.386, 0.8789, 0.8614], ["Cr", "2i", 0.1503, 0.1308, 0.09], ["Cr", "2i", 0.2021, 0.7159, 0.415], ["Cr", "2i", 0.2103, 0.3903, 0.8941], ["Cr", "2i", 0.435, 0.7464, 0.6092], ["O", "2i", 0.0121, 0.9541, 0.845], ["O", "2i", 0.0386, 0.8451, 0.4396], ["O", "2i", 0.0731, 0.2689, 0.9842], ["O", "2i", 0.0883, 0.4893, 0.8083], ["O", "2i", 0.1283, 0.5483, 0.3746], ["O", "2i", 0.2554, 0.2467, 0.156], ["O", "2i", 0.2842, 0.9809, 0.0552], ["O", "2i", 0.3124, 0.6434, 0.5267], ["O", "2i", 0.314, 0.5269, 0.9467], ["O", "2i", 0.3323, 0.8159, 0.3326], ["O", "2i", 0.3173, 0.9034, 0.6494], ["O", "2i", 0.3493, 0.2564, 0.8476], ["O", "2i", 0.3886, 0.1822, 0.4465], ["O", "2i", 0.4802, 0.5984, 0.701]], "relaxed_in": "r²SCAN", "starting_structure": "a calculated one from the Materials Project"}, "ground_state": {"method": "r²SCAN", "program": "dft", "energy_above_hull_meV_per_atom": 0, "magnetic_order": "none"}, "notes_on_the_results": {"notes": ["Where the asymmetry is near 1, Vzz's sign and axis say little."]}, "run_times": {"this_property": ["r²SCAN single point with electric field gradients (44 atoms, 60 k-points): 90 s on 16 vCPUs (Intel Xeon)."]}}